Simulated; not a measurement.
{"formula": "CaLaAgTe3", "space_group": "P2_1/m", "property": "point defect", "of": {"defect": "Ag vacancy"}, "method": {"name": "HSE06 supercell at one k-point, with the atoms held where r²SCAN+rVV10 left them after a search in PBEsol, and corrected for its size", "program": "VASP 6.6.1, with our DFT code for the band gap and the permittivities, and pydefect 0.10.1 for the correction"}, "notes": ["Charges from +1 to −1 were calculated, in a supercell of 48 atoms whose images lie 11.7 Å apart. There, at one mean-value k-point, away from Γ, VASP relaxed seven defect structures with PBEsol, and then, with r²SCAN+rVV10, the best at each charge that the defect held. A relaxation stops, often at its first step in the second functional, once it is predicted to gain under 4 meV more in the first or 8 meV in the second, and that gain is counted. One that runs out of steps may have up to 50 meV left. The size correction (after Kumagai and Oba) uses a static permittivity of 12.6 to 17.5 by axis.", "A shallow level's depth isn't the hybrid's own, since the model takes its mass and permittivity from the study in r²SCAN.", "The remaining notes are on the crystal's structure and ground state.", "r²SCAN+rVV10 puts Cu's and Ag's filled d levels too high, so such a compound's gap is typically 0.6 to 1.1 eV too narrow, and can close.", "With spin–orbit coupling a gap in r²SCAN+rVV10 is usually too narrow, so it needn't be nearer the real one than the gap without."], "caution": "Some of these results are doubtful; see the notes after them.", "structure": {"cell": {"a": 8.944, "b": 4.37, "c": 9.805, "beta": 102.97}, "sites": [["Ag", "2e", 0.0803, 0.25, 0.0794], ["Ca", "2e", 0.6685, 0.25, 0.6651], ["La", "2e", 0.1865, 0.25, 0.7419], ["Te", "2e", 0.0867, 0.25, 0.3697], ["Te", "2e", 0.5815, 0.25, 0.3374], ["Te", "2e", 0.7459, 0.25, 0.9963]], "relaxed_in": "r²SCAN+rVV10", "starting_structure": "a calculated one from the Alexandria database"}, "values": {"host_band_gap_eV": 1.25, "stable_charges": [0, -1], "transition_levels": [{"charges": "0/-1", "above_valence_band_eV": 0.03, "below_conduction_band_eV": 1.22, "kind": "shallow acceptor"}]}, "ground_state": {"method": "r²SCAN+rVV10", "program": "our DFT code", "energy_above_hull_meV_per_atom": 21, "magnetic_order": "none"}, "notes_on_the_results": {"notes": ["VASP then ran HSE06 on two of the defect's structures and on the perfect cell, with the atoms held. Those are the states that were stable in r²SCAN or might become so, and the hybrid hasn't tested any other charge. The valence-band top is the perfect cell's highest level, moved by r²SCAN's step from its k-point to the true top, and the gap of 1.3 eV is HSE06's by our DFT code. These values leave out spin–orbit coupling, which narrows the ground state's gap by 0.20 eV.", "As the Fermi level rises through the gap, the defect's charge goes from 0 to −1. (0/−1) is shallow: no deeper state of its hole was found, and a hydrogen-like model with a calculated band mass of 0.52 free-electron masses binds it by roughly 0.031 eV. No positive state was found to be stable in the gap.", "Counting from the valence-band top, the study from r²SCAN+rVV10's energies, in the same gap, has (0/−1) shallow, about 0.031 eV from the valence-band top by a hydrogen-like model.", "At a charge of −1, its 4 nearest Te (at first 2.83 to 2.92 Å away) move by under 0.05 Å on average, and its 2 nearest Ag (at first 2.87 Å away) move about 0.05 Å inwards.", "In HSE06 some of the charge is in a band at a charge of 0, so that state is left out.", "Much of the conduction-band bottom lies on La, whose 4f levels r²SCAN+rVV10 misplaces, so the defect's levels are less sure than usual.", "These further numbers aren't settled. A state at a charge of 0 isn't counted, since some of the charge is in a band. If it is counted, then by HSE06's own states, at 0 and −1, (0/−1) lies 0.01 eV inside the valence band. The energy of so spread a hole depends on the cell. At its one k-point, the perfect crystal's highest filled level lies 0.25 eV below the valence-band top, and the hole gains up to 0.09 eV by exchange with itself."], "on_the_method": {"known_error": "This sort of defect wasn't checked systematically, but donors' levels deeper than 0.1 eV were 0.3 eV from measured ones on average, and anion vacancies' 0.5 eV."}}, "run_times": {"this_property": ["Our DFT code, r²SCAN single point, 2 runs (12 atoms): 14 s (24 k-points) and 23 s (100 k-points) on 4 vCPUs (AMD EPYC).", "Our DFT code, r²SCAN single point with band energies, 2 runs (12 atoms, 72 k-points): 11 s (bands at 33 k-points) and 19 s (bands at 124 k-points) on 16 vCPUs (AMD EPYC).", "Our DFT code, r²SCAN single point with band energies, 2 runs (12 atoms): 15 s (48 k-points, bands at 4 k-points) and 20 s (72 k-points, bands at 22 k-points) on 4 vCPUs.", "Our DFT code, HSE06 single point with band energies (12 atoms, 48 k-points, bands at 3 k-points): 2.3 min on 32 vCPUs (Intel Xeon).", "Our DFT code, HSE06 single point (12 atoms, 48 k-points): 97 s on 32 vCPUs (Intel Xeon).", "Our DFT code, r²SCAN DFPT Γ-point phonons, permittivity and Born charges with their ground state (12 atoms, 72 k-points, further k-points of its own for the field's response): 1.9 min on 16 vCPUs (AMD EPYC).", "pydefect, finite-size charge corrections, 13 runs: 2 to 3 s each on 4 vCPUs, summing to 34 s.", "Its runs, timed or not, include those on the perfect crystal, and the semilocal search for the defect's structures."]}}